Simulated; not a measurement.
{"formula": "NdP3O9·3H2O", "space_group": "P-6", "property": "electric field gradients and quadrupole couplings", "method": {"name": "r²SCAN", "program": "our DFT code", "known_error": "In our tests on 74 crystals, 83 quadrupole couplings of various elements lay typically 10% from the measured ones, and within 25% four times in five, though small ones can be far off."}, "notes": ["The gradients are for atoms at rest. Vzz is the tensor's principal value of largest size. A coupling is the size of eQVzz/h, for the isotope's tabulated quadrupole moment Q (Stone, IAEA, INDC(NDS)-0833, 2021). A site's number counts its element's sites in the structure's order.", "Our tests had no ²H. Where water or a CH₃, NH₃ or NH₄ group turns, a measured coupling is an average, and can be far smaller.", "Any hyperfine field from the 4f moments of Nd is left out.", "The remaining notes are on the crystal's structure and ground state.", "Nd is calculated as trivalent, with its 4f electrons held in the core, so their moment and levels are left out. Its PAW file is pslibrary's, regenerated with an added f projector that was set by agreement with VASP.", "The gap in r²SCAN is usually too narrow, but the 4f levels that are left out, above all Pr's and Tb's, can really lie inside a wide gap, and make the real one narrower still."], "caution": "Some of these results are doubtful; see the notes after them.", "values": {"sites": {"Nd": {"Vzz_1e21_V_per_m2": null}, "H": {"Vzz_1e21_V_per_m2": 4.06, "asymmetry": 0.13, "isotope": "2H", "quadrupole_coupling_size_MHz": 0.28, "highest_NQR_line_MHz": 0.219}, "P": {"Vzz_1e21_V_per_m2": -8.02, "asymmetry": 0.81}, "O1": {"Vzz_1e21_V_per_m2": -15.9, "asymmetry": 0.65, "Vzz_axis": "at right angles to c", "isotope": "17O", "quadrupole_coupling_size_MHz": 9.83, "highest_NQR_line_MHz": 2.76}, "O2": {"Vzz_1e21_V_per_m2": 13.7, "asymmetry": 0.42, "Vzz_axis": "at right angles to c", "isotope": "17O", "quadrupole_coupling_size_MHz": 8.49, "highest_NQR_line_MHz": 2.46}, "O3": {"Vzz_1e21_V_per_m2": 8.59, "asymmetry": 0.28, "Vzz_axis": "towards a neighbouring P", "isotope": "17O", "quadrupole_coupling_size_MHz": 5.32, "highest_NQR_line_MHz": 1.57}}}, "structure": {"cell": {"a": 6.657, "c": 6.105}, "sites": [["Nd", "1a", 0, 0, 0], ["H", "6l", 0.0402, 0.4909, 0.1249], ["P", "3k", 0.3848, 0.2772, 0.5], ["O", "3j", 0.0324, 0.3977, 0], ["O", "3k", 0.4764, 0.0964, 0.5], ["O", "6l", 0.2653, 0.2595, 0.2894]], "relaxed_in": "r²SCAN", "starting_structure": "a calculated one from the Materials Project"}, "ground_state": {"method": "r²SCAN", "program": "our DFT code", "energy_above_hull_meV_per_atom": 32, "magnetic_order_without_4f_moments": "none"}, "notes_on_the_results": {"notes": ["In 10²¹ V/m², Vzz comes out as −4.51 (asymmetry 0.00) at Nd. That isn't given as a value, since the 4f electrons are frozen as a round shell, which leaves out their own gradient.", "By Löwdin's projections, O1's p orbital along the axis of Vzz holds 1.96 electrons, and the two across it 1.55 each on average; O2's p orbital along the axis of Vzz holds 1.48 electrons, and the two across it 1.81 each on average; O3's p orbital along the axis of Vzz holds 1.55 electrons, and the two across it 1.77 each on average. These counts move charge from anions to cations, so they compare only between sites with like neighbours, and to about 0.03 electron. In our tests such counts followed large changes of a gradient, but not always those of about 10%.", "Where the asymmetry is near 1, Vzz's sign and axis say little."]}, "run_times": {"this_property": ["Our DFT code, r²SCAN single point with electric field gradients (22 atoms, 6×6×6 k-mesh): 21 s on 4 vCPUs (AMD EPYC).", "Our DFT code, r²SCAN single point (22 atoms, 6×6×6 k-mesh): 28 s on 4 vCPUs (AMD EPYC).", "Together these used 3.3 vCPU-minutes."]}}